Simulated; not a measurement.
{"formula": "C5H9NO2", "space_group": "P2_12_12_1", "property": "spin–orbit splittings at the band edges", "method": {"name": "r²SCAN with spin–orbit coupling", "program": "dft", "known_error": "In our tests on 11 semiconductors with no atom heavier than tellurium, r²SCAN's split-off energies were typically 5% under the measured ones (in Carrier and Wei, arXiv:cond-mat/0403409), while its gaps are usually too narrow, and its spin splittings have had only one test against measurement (Sakano et al., arXiv:1205.3005)."}, "notes": ["The bands, and so the gap, were made self-consistent with spin–orbit coupling, with no atom moved.", "Coordinates of k are in the reciprocal axes of the conventional cell.", "The remaining notes are on the crystal's structure and ground state.", "In a crystal of molecules, the gap in r²SCAN+rVV10 was typically 35 to 45% narrower than by G₀W₀ in our tests."], "caution": "The crystal's structure or ground state is in some doubt; see the notes after the results.", "values": {"r²SCAN_gap_without_the_coupling_eV": 5.1, "r²SCAN_gap_with_the_coupling_eV": 5.1, "valence_top_at": "Γ", "conduction_bottom_at": "zone-boundary point k = (0.5, 0, 0.5)", "valence_spin_splitting_meV": 0, "valence_spin_splitting_coefficient_α_eV_Å": "under 0.05", "conduction_spin_splitting_meV": 0}, "structure": {"cell": {"a": 5.149, "b": 8.139, "c": 13.188}, "sites": [["C", "4a", 0.1031, 0.1103, 0.3896], ["C", "4a", 0.0953, 0.788, 0.7684], ["C", "4a", 0.1216, 0.6651, 0.8544], ["C", "4a", 0.1474, 0.1194, 0.2751], ["C", "4a", 0.2143, 0.9523, 0.4336], ["H", "4a", -0.0038, 0.1384, 0.0233], ["H", "4a", -0.0052, 0.1907, 0.2383], ["H", "4a", 0.0677, 0.3708, 0.717], ["H", "4a", 0.0629, 0.1295, 0.6112], ["H", "4a", 0.0036, 0.9223, 0.0096], ["H", "4a", 0.1029, 0.6125, 0.0902], ["H", "4a", 0.0658, 0.73, 0.6948], ["H", "4a", 0.1525, -0.0025, 0.2408], ["H", "4a", 0.225, 0.5539, 0.8306], ["O", "4a", 0.1079, 0.8212, 0.4104], ["O", "4a", 0.2251, 0.2533, 0.4314], ["N", "4a", 0.0775, 0.0348, 0.9928]], "relaxed_in": "r²SCAN+rVV10", "starting_structure": "a measured one from the Crystallography Open Database"}, "ground_state": {"method": "r²SCAN+rVV10", "program": "dft", "energy_above_hull_meV_per_atom": 142, "magnetic_order": "none"}, "notes_on_the_results": {"notes": ["Without the coupling, neither edge is a threefold level that lies clear of the other bands, so no split-off energy is given.", "Spins at the valence edge: the band's two branches lie within 1 meV of each other. Near Γ they have no splitting that is linear in k, or one with a coefficient under 0.05 eV Å.", "Spins at the conduction edge: the band's two branches lie within 1 meV of each other. At the zone-boundary point k = (0.5, 0, 0.5) the level is fourfold, or nearly, so no one linear coefficient describes it.", "The remaining notes are on the crystal's structure and ground state.", "Its volume ends 8% smaller and its cell's a ends 6% shorter than in the measured structure from which it began. The calculation leaves out thermal and zero-point expansion."]}, "run_times": {"this_property": ["r²SCAN single point (68 atoms, 24 k-points): 22 s on 4 vCPUs (AMD EPYC 9R45).", "r²SCAN single point (68 atoms, 105 k-points): 18 s on 16 vCPUs (AMD EPYC).", "r²SCAN single point with band energies, 2 runs (68 atoms, 24 k-points): 17 s (bands at 43 k-points) and 18 s (bands at 19 k-points) on 16 vCPUs (AMD EPYC).", "r²SCAN single point with band energies (68 atoms, 24 k-points, bands at 11 k-points): 40 s on 4 vCPUs (AMD EPYC).", "r²SCAN+SOC single point with band energies (68 atoms, 24 k-points, with a search for the band edges over many further k-points): 3.2 min on 16 vCPUs (Intel Xeon).", "Together these used 69 vCPU-minutes."]}}